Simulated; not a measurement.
{"formula": "C10H14Cl6N4Sn", "space_group": "P-1", "property": "effective masses", "method": {"name": "r²SCAN+rVV10 without spin–orbit coupling or phonons, as the bare bands' conductivity masses, averaged over each edge's carriers at 300 K", "program": "The DFT code and BoltzTraP2 26.3.1"}, "notes": ["A carrier's mass is the harmonic mean over directions.", "The distance to the next band is the least at one k-point, among the states within 0.1 eV of the edge.", "A density-of-states mass gives the effective density of states at 300 K, and can lie under the conductivity mass where a band isn't parabolic.", "Coordinates of k are in the reciprocal axes of the conventional cell.", "The remaining notes are on the crystal's structure and ground state.", "In a crystal of molecules, the gap in r²SCAN+rVV10 was typically 35 to 45% narrower than by G₀W₀ in our tests."], "caution": "Some of these results are doubtful; see the notes after them.", "structure": {"cell": {"a": 7.003, "b": 8.198, "c": 8.203, "alpha": 90.01, "beta": 87.67, "gamma": 66.37}, "sites": [["Sn", "1a", 0, 0, 0], ["C", "2i", 0.1997, 0.5057, 0.5922], ["C", "2i", 0.2387, 0.4126, 0.7337], ["C", "2i", 0.3212, 0.4276, 0.4485], ["C", "2i", 0.482, 0.2554, 0.4596], ["C", "2i", 0.484, 0.8285, 0.3943], ["N", "2i", 0.2878, 0.5119, 0.3069], ["N", "2i", 0.3944, 0.2493, 0.739], ["H", "2i", 0.0772, 0.6386, 0.5921], ["H", "2i", 0.1497, 0.4645, 0.8467], ["H", "2i", 0.1816, 0.639, 0.2983], ["H", "2i", 0.3811, 0.4555, 0.2076], ["H", "2i", 0.3604, 0.958, 0.3771], ["H", "2i", 0.4179, 0.1833, 0.8464], ["H", "2i", 0.4186, 0.8083, 0.6462], ["Cl", "2i", 0.0457, 0.066, 0.7129], ["Cl", "2i", 0.2165, 0.1554, 0.0881], ["Cl", "2i", 0.3105, 0.7215, 0.9696]], "relaxed_in": "r²SCAN+rVV10", "starting_structure": "a measured one from the Crystallography Open Database"}, "values": {"electron_mass_mₑ": 1.7, "electron_masses_by_direction_mₑ": {"along [1−10]": 0.79, "at 16° from [10−1]": 3.7, "at 9° from [111]": 4.5}, "electron_density_of_states_mass_mₑ": 2.1, "effective_density_of_conduction_states_at_300_K_per_cm3": 7.5e+19, "conduction_bottom_at": "Γ", "distance_to_the_next_conduction_band_eV": 1.03, "hole_mass_mₑ": 16, "hole_masses_by_direction_mₑ": {"at 15° from [110]": 9.4, "at 17° from [1−10]": 20, "at 17° from the normal to the ab plane": 29}, "hole_density_of_states_mass_mₑ": 10, "effective_density_of_valence_states_at_300_K_per_cm3": 8.4e+20, "valence_top_at": "zone-boundary point k = (0, 0.5, 0)", "distance_to_the_next_valence_band_eV": 0.01}, "ground_state": {"method": "r²SCAN+rVV10", "program": "dft", "energy_above_hull_meV_per_atom": 147, "magnetic_order": "none"}, "notes_on_the_results": {"notes": ["The remaining notes are on the crystal's structure and ground state.", "Its volume ends 5% smaller than in the measured structure from which it began. The calculation leaves out thermal and zero-point expansion."], "on_the_method": {"known_error": "We have no test on crystals of molecules or on bands as narrow as its holes', whose masses depend strongly on the functional, and whose real carriers often hop as small polarons."}}, "run_times": {"this_property": ["r²SCAN+rVV10 single point with band energies, 5 runs (35 atoms, 24 k-points): from 12 s (bands at 74 k-points) to 37 s (bands at 320 k-points) on 16 vCPUs (Intel Xeon), summing to 2.2 min.", "BoltzTraP2, band interpolation and Boltzmann transport (35 atoms, 3 bands, 591 irreducible k-points): 6 s on 4 vCPUs (Intel Xeon).", "Together these used 36 vCPU-minutes."]}}